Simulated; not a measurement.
{"formula": "Li2UMoO6", "space_group": "P1", "property": "band gap", "method": {"name": "HSE06, without phonons or spin–orbit coupling", "program": "dft", "known_error": "In our one test on a magnet of a 4d or 5d metal HSE06's gap was about 2 eV wider than the measured one, and in 44 magnetic insulators of 3d metals it missed by 0.7 eV on average."}, "notes": ["Whether the gap is direct is judged in the zone of the magnetic cell, which is twice as large as the crystal's primitive cell and folds its bands.", "Spin–orbit coupling, which is left out, may narrow this gap, as it does those of UO₃'s forms by 0.4 to 1.0 eV (Wei et al., 2025).", "Without it, HSE06's gaps for four of those are 0.3 to 1.3 eV wider than the measured ones.", "An atomic sphere holds only a third to three quarters of a 4d or 5d ion's spin.", "The remaining notes are on the crystal's structure and ground state.", "The gap in r²SCAN+U may be too narrow, but a U on Mo or W can also open a gap in a crystal that is really a metal.", "r²SCAN+U can choose the wrong magnetic order, or give one to a crystal that really has none.", "With a U, an order of the d orbitals can distort a crystal far more than it really does."], "caution": "Some of these results are doubtful; see the notes after them.", "values": {"band_gap_eV": 1.51, "gap_type": "indirect", "least_direct_gap_eV": 1.63, "band_gap_with_spin_orbit_eV": null, "sizes_of_the_largest_moments_within_atomic_spheres_μB": {"Mo": 1.02}}, "structure": {"cell": {"a": 5.224, "b": 5.267, "c": 5.624, "alpha": 62.84, "beta": 62.4, "gamma": 60.31}, "sites": [["Li", "1a", 0, 0, 0], ["Li", "1a", 0.487, 0.5076, 0.5069], ["U", "1a", 0.2745, 0.2844, 0.1584], ["Mo", "1a", 0.7739, 0.7887, 0.6562], ["O", "1a", 0.0445, 0.3961, 0.8948], ["O", "1a", 0.1538, 0.89, 0.3919], ["O", "1a", 0.4003, 0.6747, 0.8813], ["O", "1a", 0.5358, 0.1775, 0.3913], ["O", "1a", 0.6736, 0.0408, 0.8859], ["O", "1a", 0.88, 0.5613, 0.3941]], "relaxed_in": "r²SCAN+U (U = 1 eV on uranium and 2.7 eV on Mo)", "starting_structure": "a calculated one from the Alexandria database"}, "ground_state": {"method": "r²SCAN+U", "program": "dft", "energy_above_hull_meV_per_atom": 93, "band_gap_eV": 1.29, "band_gap_with_spin_orbit_eV": 1.11, "magnetic_order": "antiferromagnetic", "kind_of_order_is_decided_in_this_method": false}, "notes_on_the_results": {"notes": ["HSE06 can hold up moments and open a false gap in a compound of a 4d or 5d metal that is really a metal, as many ruthenates and molybdates are.", "HSE06 with spin–orbit coupling isn't set up here for magnets. The change that the coupling makes in r²SCAN+U would leave a gap of 1.33 eV, but what it does to this partly filled shell there needn't hold in HSE06.", "The remaining notes are on the crystal's structure and ground state.", "The crystal's relaxation began in space group R3 with 10 atoms in the primitive cell, and didn't keep that symmetry.", "Started from a learned potential's guess instead, DFT relaxes the crystal into another form, with space group R-3 and 11.46 Å³ per atom, which is 5 meV per atom lower.", "The magnetic order is undecided, since the lowest states are too close to rank with confidence."]}, "run_times": {"this_property": ["HSE06 single point with band energies, 2 runs (20 atoms, 32 k-points, bands at 3 k-points, spin-polarised): 5.8 to 9.1 min each on 16 vCPUs (Intel Xeon).", "PBEsol+U single point, 2 runs (20 atoms, 12 k-points, spin-polarised): 22 to 33 s each on 4 vCPUs (Intel Xeon).", "PBEsol+U search for the lowest filling of the orbitals (20 atoms, 12 k-points, spin-polarised, light settings): 70 s on 4 vCPUs (Intel Xeon).", "Together these used 4.1 vCPU-hours."]}}